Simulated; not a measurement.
{"formula": "GaV4S8", "space_group": "F-43m", "property": "the band gap in the modified Becke–Johnson potential, a semilocal stand-in for a hybrid", "method": {"name": "the mBJ potential, starting from the crystal as relaxed in r²SCAN", "program": "VASP 6.6.1", "run_in": "mBJ", "in_general": "Tran and Blaha's potential (2009) is made for gaps. It is self-consistent on the ground state's structure and magnetic order, without spin–orbit coupling. In our tests against measured gaps, it erred by 0.2 eV without bias for 29 common s–p semiconductors, where r²SCAN was 0.55 too low. mBJ averaged 0.7 too low for wide-gap insulators, 0.4 for empty d shells and 1.3 for copper(I). Open d shells can be far off. VASP gives the potential and its levels, and our own scripts find the band edges.", "caveats": ["The ground state's runs didn't search the filling of the open d or f shell, so a state of lower energy, perhaps with a gap, may have been missed.", "The authors of mBJ fitted its two parameters to the measured band gaps of 23 solids, and this crystal may have been among them."]}, "structure": {"cell": {"a": 9.703}, "sites": [["Ga", "4a", 0, 0, 0], ["V", "16e", 0.3938, 0.3938, 0.3938], ["S", "16e", 0.1357, 0.1357, 0.1357], ["S", "16e", 0.6284, 0.6284, 0.6284]], "relaxed_in": "r²SCAN", "starting_structure": "a measured one from the Crystallography Open Database"}, "values": {"band_gap_in_mBJ_in_eV": 0, "excess_of_the_least_direct_gap_over_the_band_gap_in_mBJ_in_eV": null}, "notes_on_the_results": {"notes": ["Band gap in mBJ, by VASP, on the structure and in the magnetic order that r²SCAN gave: none, as the valence and conduction bands overlap, by at least 0.26 eV. It is a half-metal, with a gap of 1.39 eV in the majority spin. It keeps the ground state's symmetry and order of moments, so a gapped state with the orbitals or the charges ordered otherwise would be missed.", "The potential's strength c, which follows from the cell's mean of |∇ρ|/ρ, is 1.24. Becke and Johnson's own potential has c = 1.", "Band gap in r²SCAN itself, by our DFT code in the ground state: none, as the valence and conduction bands overlap, by at least 0.31 eV.", "Moments within atomic spheres in mBJ: V 1.11 μB (r²SCAN has 1.15)."]}, "run_times": {"this_calculation": ["VASP, mBJ ground state and band-edge search, including its r²SCAN start (13 atoms, 5×5×5 k-mesh, spin-polarised): 7.9 min on 16 vCPUs (Intel Xeon)."]}}